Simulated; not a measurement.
{"property": "core-level binding energies and their shifts (XPS)", "surface": "bare Cu₂O(111)", "species": "SiMe3Cl (chlorotrimethylsilane), adsorbed whole. Its Cl is bonded to 1 Cu of the surface.", "structure_from": "r²SCAN+rVV10 in our DFT code relaxed it, after a search with a learned potential. It's the lowest structure found in which the adsorbate stays whole, but the search also met a lower product of a reaction. In that functional it lies at -1.04 eV from the clean slab and the free adsorbate.", "series": ["Core levels after adsorption of trimethylsilyl compounds, Me3SiX, on bare Cu₂O(111), changing the group X", "Core levels after adsorption of the methylchlorosilanes on bare Cu₂O(111), changing the number of Cl", "Core levels after adsorption of SiMe3Cl on bare oxides, changing the oxide"], "slab": "The slab was cut from the bulk crystal, with 4 trilayers, of which the lowest 2 are held. Its back is bare and relaxed. Here its cell has 32 O, 64 Cu, Si, 3 C, 9 H and Cl in all, on 1.24 nm², which makes 0.81 of the added species per nm². This is the stoichiometric face, whose singly bonded Cu have sunk sideways, 1.6 Å from their sites, and move easily. A face without them may be more stable, and wasn't tried. The clean face is metastable, as a rearranged form of a slab of 96 atoms lies about 0.1 eV lower in r²SCAN+rVV10.", "definition": "A binding energy is the energy that takes one electron out of that atom's core shell, with the other electrons relaxed and the nuclei held, as in the main line of an X-ray photoelectron spectrum (XPS). It counts from the clean face's vacuum level, with the substrate's own lines held where they are on the clean face, as spectra are aligned in practice. A measured spectrum counts from the sample's Fermi level, and so lies several eV lower, so it's the distances between the lines here, the substrate's included, that compare with one. A shift is this line less the other, so that a positive one is a higher binding energy. Its initial-state part is the change in the depth of the shell's Kohn–Sham level without a hole, and its final-state part is the rest, which is negative where the hole is better screened. Satellites, multiplets and vibrations are left out.", "method": "Plane-wave PAW DFT in VASP 6.6.1, in r²SCAN, HSE06 and PBEsol, all on that one structure, with a cutoff of 450 eV, real-space projectors, Gaussian smearing of 0.05 eV, the Γ point, and the Coulomb kernel cut off across the vacuum. The PAW files are O, Cu, Si_GW, C, H and Cl_GW. Each energy is the difference of two self-consistent total energies, with and without the hole (ΔSCF). The hole is spherical and has no spin, and the rest of the core is frozen. The runs have no spin. The electron leaves the slab. Our own classical correction turns the thin slab, with a hole in every cell, into a thick solid with one hole. It treats the hole as a charge in a layered dielectric (after Komsa and Pasquarello, Phys. Rev. Lett. 110, 095505, 2013), whose permittivity is the slab's own answer to a field in r²SCAN. With a hole the bands' fillings are held, with few or no empty bands, so VASP's warnings of too few bands and of their order are expected. The energy is minimised until a step gains under 3 meV, or for at most 16 steps (twice, if those still gain over 30), in PBEsol from the ground state's orbitals, and then in each other functional from the last one's. That aims at the state which grows out of the ground state, though where the hole pulls an empty level down, electrons can drift into it. Charges are Bader's, from critic2, and count the hole's own. They're only a rough guide to a shift, since a hole makes its atom's basin swell, and the border between two atoms of one element moves easily. So a species' gain of Bader electrons overstates what the hole draws from the slab, most of all where its atom is bonded to the surface. A bond here is a distance within about 0.4 Å of the sum of two covalent radii.", "scale": "The calculation gives only differences, so each functional is made to match one measured line of each element, which no shift depends on: Si 2p3/2 at 107.1 eV in SiH4 gas (our estimate from the 107.3 eV that Ozaki et al., 2016 give for Si 2p, which we take for the doublet's centre); Cl 2p3/2 at 207.39 eV in HCl gas (as given by Beach, 1985); C 1s at 290.84 eV in CH4 gas (as given by Wang and Chong, 2025); Cu 2p3/2 at 932.7 eV from the Fermi level in copper (as given by the X-Ray Data Booklet), with HSE06 made to match r²SCAN on Cu(hfac)(vtms) gas instead; O 1s at 539.9 eV in H2O gas (as given by Ozaki et al., 2016). ", "known_errors": "Our lab check was on OH, water and small molecules on oxides, half of them on TiO₂. r²SCAN missed 14 measured shifts between two lines of one element in one sample by 0.30 eV on average, or 11% of their mean size (HSE06 by 0.31 eV and PBEsol by 0.29 eV), and by 1.1 at most, and had the right sign in 14 of the 14 of 0.2 eV or more. It missed 4 distances between lines of unlike elements by 0.34 eV on average, or 0.16% (HSE06 by 0.26 eV and PBEsol by 0.53 eV), and by 0.5 at most. That met our own marks. It had no case like this one, with such a species on this sort of substrate, so these values' errors may be larger. A transition metal's own line in a compound is less sure: r²SCAN missed 6 measured shifts of Ti, Cr, Fe and Co between gases by 0.45 eV on average, or 18% (HSE06 by 0.30 eV). The scale of Cu is set in a metallic crystal, and carries over to other materials less well. On such scales r²SCAN's binding energies of gases were off from measurements by -0.1 to +0.1 eV for Sn, -1.2 to -0.3 eV for Ti, -1.1 to -0.3 eV for Cr, +0.3 to +0.4 eV for Fe and +0.2 to +0.9 eV for Co (at most 0.3%), and no other element was tested. A distance between such a line and another element's has that error too, and shifts between like compounds should be surer. On the molecules by which we chose the PAW files, r²SCAN's shifts differed on average from those of all-electron PySCF, whose whole core relaxes, by 0.18 eV for Si (7%; 6 molecules; 0.11 eV in the final-state part alone), 0.09 eV for Cl (3%; 7 molecules; 0.03 eV in the final-state part alone), 0.05 eV for C (1%; 10 molecules; 0.03 eV in the final-state part alone), 0.09 eV for Cu (16%; 3 molecules; 0.10 eV in the final-state part alone) and 0.03 eV for O (2%; 8 molecules; 0.05 eV in the final-state part alone). In tests on a few insulators and semiconductors, a line moved by 0.03 eV on average and 0.16 at most with the holes twice as far apart, at the same coverage (21 holes, in PBEsol); by 0.03 eV on average and 0.10 at most with a thicker slab (9 holes, in PBEsol); by 0.01 eV on average and 0.08 at most with a finer k-mesh (15 holes, in PBEsol); by 0.03 eV on average and 0.13 at most with a cutoff of 600 eV and exact projectors (9 holes, in r²SCAN). Between our thin slabs of one compound, the distance of the substrate's own lines from each other varies by up to about 0.4 eV (0.7 in SrTiO₃). No shift of a surface species from a free molecule was checked against measurements, and such a one also has the error of the face's vacuum level. The lines are for this coverage, and include the field of the species in the other cells. In three PBEsol tests outside metals, a quarter of the coverage moved a line by 0.14 to 0.37 eV, or 14 to 27% of the species' change to the vacuum level. A line also depends on its structure: bonds 0.02 Å shorter moved one molecule's Hf 4f by 0.22 eV.", "doubts_on_the_structure": ["Its slab is in a rearranged form, 0.1 eV below that of the clean face whose lines are given here, and its energy counts from that lower one."], "substrate": {"about": "Its own lines are of a hole on one atom near the clean slab's middle, which is only 4 Å under its outermost atoms, moved by their initial-state shifts to the mean of that element's atoms there.", "binding_energy_eV": {"Cu 2p3/2": {"r²SCAN": 937.39, "HSE06": 937.46, "PBEsol": 937.4}, "O 1s": {"r²SCAN": 535.73, "HSE06": 535.67, "PBEsol": 536.01}}, "standard_deviation_of_those_atoms'_levels_in_r²SCAN_eV": {"Cu": 0.1, "O": 0.0}, "electronic_permittivity_in_the_slab's_middle_in_r²SCAN": 9.6, "change_of_the_vacuum_level_from_the_clean_face's_in_r²SCAN_eV": -1.2}, "lines": [{"line": "Si 2p3/2", "atom": "Si1", "which_is": "Si in SiMe3Cl, bonded to 3 C and Cl", "atoms_like_it_with_itself": 1, "bond_lengths_ang": {"C": [1.85, 1.85, 1.86], "Cl": [2.16]}, "height_over_the_clean_face's_outermost_heavy_atom_ang": 3.0, "doubt": "Its energy was slow to settle, probably as electrons drifted into a level that the hole pulls down. So every functional's value may include some or all of that transfer, and a measured line may be split, or lie higher. ", "binding_energy_eV": {"r²SCAN": 106.9, "HSE06": 107.07, "PBEsol": 106.81}, "shifts": [{"from": "free SiMe3Cl's Si bonded to 3 C and Cl", "eV": {"r²SCAN": -0.01, "HSE06": 0.12, "PBEsol": -0.08}, "initial-state_part_in_r²SCAN_eV": 1.42, "final-state_part_in_r²SCAN_eV": -1.43}], "in_r²SCAN": {"bader_charge_without_and_with_the_hole_e": [2.78, 1.8], "species'_gain_of_bader_electrons_with_the_hole": 0.22, "correction_for_the_hole's_images_already_included_eV": 2.94}}, {"line": "Cl 2p3/2", "atom": "Cl2", "which_is": "Cl in SiMe3Cl, bonded to Si, and to Cu of the surface", "atoms_like_it_with_itself": 1, "bond_lengths_ang": {"Si": [2.16], "surface Cu": [2.21]}, "height_over_the_clean_face's_outermost_heavy_atom_ang": 1.6, "binding_energy_eV": {"r²SCAN": 205.58, "HSE06": 205.63, "PBEsol": 205.51}, "shifts": [{"from": "free SiMe3Cl's Cl bonded to Si", "eV": {"r²SCAN": 0.26, "HSE06": 0.33, "PBEsol": 0.19}, "initial-state_part_in_r²SCAN_eV": 2.23, "final-state_part_in_r²SCAN_eV": -1.97}], "in_r²SCAN": {"bader_charge_without_and_with_the_hole_e": [-0.72, -0.07], "species'_gain_of_bader_electrons_with_the_hole": 0.22, "correction_for_the_hole's_images_already_included_eV": 2.72}}, {"line": "C 1s", "atom": "C3", "which_is": "C in SiMe3Cl, bonded to 3 H and Si", "atoms_like_it_with_itself": 3, "bond_lengths_ang": {"H": [1.09, 1.09, 1.09], "Si": [1.85]}, "height_over_the_clean_face's_outermost_heavy_atom_ang": 2.4, "binding_energy_eV": {"r²SCAN": 289.79, "HSE06": 289.88, "PBEsol": 289.77}, "shifts": [{"from": "free SiMe3Cl's C bonded to 3 H and Si", "eV": {"r²SCAN": -0.36, "HSE06": -0.29, "PBEsol": -0.42}, "initial-state_part_in_r²SCAN_eV": 1.12, "final-state_part_in_r²SCAN_eV": -1.48}], "in_r²SCAN": {"bader_charge_without_and_with_the_hole_e": [-0.81, -1.45], "species'_gain_of_bader_electrons_with_the_hole": 0.12, "range_of_the_like_atoms'_initial-state_shifts_from_this_one_eV": [-0.13, 0.18], "correction_for_the_hole's_images_already_included_eV": 2.87}}, {"line": "Cu 2p3/2", "atom": "Cu4", "which_is": "surface Cu bonded to O, and to Cl of the species", "atoms_like_it_with_itself": 1, "bond_lengths_ang": {"O": [1.88], "species Cl": [2.21]}, "height_over_the_clean_face's_outermost_heavy_atom_ang": -0.6, "binding_energy_eV": {"r²SCAN": 937.75, "HSE06": 937.86, "PBEsol": 937.73}, "shifts": [{"from": "the substrate's own line", "eV": {"r²SCAN": 0.36, "HSE06": 0.4, "PBEsol": 0.34}, "initial-state_part_in_r²SCAN_eV": -0.26, "final-state_part_in_r²SCAN_eV": 0.62}], "in_r²SCAN": {"bader_charge_without_and_with_the_hole_e": [0.49, 1.04], "correction_for_the_hole's_images_already_included_eV": 2.34}}], "agreement_of_the_functionals": {"shifts_whose_sign_they_agree_on": 3, "shifts_whose_sign_they_disagree_on": 0, "other_shifts_within_0.1_eV_of_zero_in_one_or_more": 1, "their_mean_span": "0.13 eV, or 54% of the shifts' mean size"}, "clean_face's_top_atoms'_binding_energies_in_r²SCAN_eV": ["Cu bonded to 2 O, 0.7 Å deep: 937.66", "Cu bonded to O, 1.2 Å deep: 937.54"], "structure": {"about": "In Å, with z along the outward normal. The atoms with lines are numbered, and the rest of the species and the slab's nearest atoms follow.", "cell_ang": [[11.965, 0.0, 0.0], [-5.982, 10.362, 0.0], [0.0, 0.0, 24.0]], "atoms": ["Si1 0.00 0.00 0.00", "Cl2 -1.51 -0.62 -1.42", "C3 0.70 1.61 -0.58", "Cu4 -1.03 -0.33 -3.56", "C -1.00 0.18 1.55", "H -0.35 0.45 2.38", "H -1.76 0.96 1.44", "H -1.51 -0.75 1.81", "H 1.27 2.07 0.24", "H 1.37 1.48 -1.43", "H -0.10 2.31 -0.87", "C 1.23 -1.38 0.06", "H 1.65 -1.57 -0.93", "H 2.04 -1.11 0.74", "H 0.77 -2.30 0.42", "O -1.55 -0.26 -5.37", "O 1.85 -1.83 -3.14", "O 1.64 1.69 -4.04", "O -1.67 2.69 -2.96", "Cu 0.34 -2.62 -3.76", "Cu -0.11 2.19 -3.75", "Cu 1.68 -0.15 -3.77", "Cu -0.01 -1.02 -6.09", "Cu -3.14 1.86 -3.57", "Cu 3.20 2.61 -3.69", "Cu -1.58 1.45 -6.10", "Cu -3.02 -1.14 -6.07", "O -1.21 -3.60 -4.03", "Cu -2.92 -3.05 -3.63", "Cu 3.12 -2.97 -3.71"]}, "run_times": ["the ground state of a slab in VASP, in PBEsol and then r²SCAN and then HSE06, with its answer to a field (110 atoms): 2,562 s on 16 vCPUs (Intel Xeon).", "a core hole of a slab in VASP, in PBEsol and then r²SCAN and then HSE06, 4 runs (110 atoms): 1,808 to 2,640 s each on 16 vCPUs (AMD EPYC, Intel Xeon)."]}